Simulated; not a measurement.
{"material": "Fd-3m MgCu₂(110) on C2/c Cu₆Sn₅(100)", "family": "joints between two conductors", "design": {"substrate": "Cu6Sn5", "film": "MgCu2", "fit": 1}, "method": "One abrupt interface between two stoichiometric slabs in vacuum, at 0 K, with the film strained to the substrate. Indices are on the axes of each space group's standard setting. Each crystal was relaxed beforehand in r²SCAN+rVV10 in VASP. The learned potential PET-MAD ranked its faces and endings, and with D3 chose the arrangement, and but for magnetic metals and some other magnets set the film's thinning and inner displacements and each slab's far face, which DFT holds as they are. r²SCAN+rVV10 in our DFT code (PAW, 480 eV, dipole correction) relaxed up to 6 Å on each side of the interface, and the same atoms of each slab alone, for up to three pairs of endings. The values are those of the pair with the highest work of separation less the cost of its two cuts, which is the potential's less what the bare slabs gain in DFT.", "check_against_measurements": {"summary": "The works were compared with published values for 30 pairs. The 6 pairs of solid elements, whose values rest on estimated surface energies, were 0.27 J/m² off (root mean square), but the 24 of a metal on a carbide, nitride or boride, mostly measured as liquid drops and then raised by 28% (the median by which the solid metals' calculated surface energies exceed their liquids' measured surface tensions), were 1.3 J/m² too high on average, and their differences hardly beat predicting none (1.15 against 1.26 J/m²). The work functions of 41 faces, nearly all of elements, were 0.31 eV off, and 0.11 eV too low on average. Works between other compounds, and the distance, are unchecked. About a fifth of the library was added after this comparison: most of its magnets, ordered alloys and semimetals, every crystal of over 24 atoms, and those with Pr, Nd or a noble gas.", "properties": {"work of separation": {"bar": "missed, with an error in a change of 1.18 J/m², against a bar of 0.45 and 1.44 for predicting no change", "least_change_taken_as_resolved": "1.45 J/m²"}, "contact potential": {"bar": "missed, with an error in a change of 0.41 eV, against a bar of 0.30 and 0.82 for predicting no change", "least_change_taken_as_resolved": "0.45 eV"}}}, "warnings": ["Nothing tests how far the two crystals would react in time, or whether this interface could be grown. Other faces, endings or oxygen contents can give very different values."], "caution": "Some of these results are doubtful; see the notes after them.", "substrate": {"formula": "Cu6Sn5", "space_group": "C2/c", "lattice_lengths_A": [10.944, 7.237, 9.824], "face": "(100)", "cells_in_the_ending": 1, "outer_planes_before_relaxing": "Cu₂Sn₂, Cu₂Sn₂ at 1.2 Å, Cu₄Sn₂ at 2.3 Å", "on_the_relaxed_bare_face": "each element's outermost atom lies at a depth of 0.0 Å for Sn and 0.3 Å for Cu", "bare_work_function_eV": 4.64}, "film": {"formula": "MgCu2", "space_group": "Fd-3m", "lattice_lengths_A": [6.94, 6.94, 6.94], "face": "(110)", "cells_in_the_ending": 1, "outer_planes_before_relaxing": "Cu₂, Mg₂Cu₂ at 1.2 Å, Cu₂ at 2.5 Å", "on_the_relaxed_bare_face": "each element's outermost atom lies at a depth of 0.0 Å for Cu and 1.0 Å for Mg", "note": "The lattice lengths are the unstrained crystal's, and the bare levels the strained film's.", "bare_work_function_eV": 4.12}, "fit": "2 cells of MgCu₂(110) on 1 of Cu₆Sn₅(100), with [001] along [010], in 71.1 Å² and 126 atoms; the film is strained by +4.3% and +0.1% in the plane and −1.5% along its normal", "values": {"work_of_separation_J_per_m2": 2.66, "shortest_distance_across_A": 2.46, "contact_potential_eV": -0.52}, "standard_errors": {"work_of_separation_J_per_m2": 0.02, "contact_potential_eV": 0.03, "shortest_distance_across_A": 0.01}, "definitions": {"work_of_separation_J_per_m2": "The energy to part the interface into two relaxed slabs, with the film still strained.", "shortest_distance_across_A": "The shortest distance between an atom of the substrate and one of the film.", "contact_potential_eV": "The film's work function less the substrate's, on the bare faces that join.", "standard_errors": "Rough allowances for tied endings, a field in a slab, charge in r²SCAN's bands or a semimetal's gap on the k-mesh. They aren't statistical, and leave out the method's own error."}, "search": ["the learned potential PET-MAD, with D3's dispersion, relaxed 72 placings of 9 pairs of endings, and has a work of separation of 3.03 J/m² for this one", "Cu₆Sn₅ ends, before relaxing and in one cell of its face, in Cu₂Sn₂, Cu₂Sn₂ at 1.2 Å, Cu₄Sn₂ at 2.3 Å", "MgCu₂ ends, before relaxing and in one cell of its face, in Cu₂, Mg₂Cu₂ at 1.2 Å, Cu₂ at 2.5 Å"], "other_endings": ["in the same DFT with Cu₆Sn₅ ending in Cu₂Sn₂, Cu₂Sn₂ at 1.1 Å, Cu₂Sn₂ at 2.2 Å, which ranks 0.04 J/m² behind: contact potential −0.46 eV and work of separation 2.62 J/m², with a bare work function of 4.58 eV for Cu₆Sn₅ and Cu–Sn nearest across (its joined cell's furthest atom, of Cu, moved 2.61 Å; less sure, for a rearranged joined cell and the start of a reaction or of mixing)", "in the same DFT with MgCu₂ ending in Cu, Mg₂Cu₂ at 1.2 Å, Cu₂ at 2.5 Å (the cut goes through a plane of Cu₂, and leaves it partly filled, with Cu), which ranks 0.29 J/m² behind: contact potential −0.58 eV and work of separation 2.38 J/m², with a bare work function of 4.06 eV for MgCu₂ and Cu–Cu nearest across (its joined cell's furthest atom, of Sn, moved 0.35 Å)", "another pair of endings ties with the first, in this ranking or in the potential's alone, so its values could have come first"], "bonding": "shortest distance across 2.46 Å (Cu–Cu, the film's atom first); contacts within 1.17 times their covalent radii and 0.7 Å of both atoms' shortest: Cu–Cu 22.5 per nm² at 2.46–2.97 Å, Cu–Sn 23.9 per nm² at 2.51–3.11 Å, Mg–Cu 5.6 per nm² at 2.80–3.13 Å, Mg–Sn 7.0 per nm² at 2.95–3.25 Å", "structure": {"cell_A": [[7.237, 0.0, 0.0], [0.0, 9.824, 0.0], [0.0, 0.0, 40.32]], "symbols": "Sn Sn Cu Cu Sn Sn Cu Cu Cu Cu Cu Cu Sn Sn Cu Cu Sn Sn Cu Cu Sn Sn Sn Sn Cu Cu Sn Sn Cu Cu Cu Cu Cu Cu Sn Sn Cu Cu Sn Sn Cu Cu Sn Sn Sn Sn Cu Cu Sn Sn Cu Cu Cu Cu Cu Cu Sn Sn Cu Cu Sn Sn Cu Cu Sn Sn Mg Mg Cu Cu Cu Cu Mg Mg Cu Cu Cu Cu Mg Mg Cu Cu Cu Cu Mg Mg Cu Cu Cu Cu Mg Mg Cu Cu Cu Cu Mg Mg Cu Cu Cu Cu Mg Mg Cu Cu Cu Cu Mg Mg Cu Cu Cu Cu Mg Mg Cu Cu Cu Cu Mg Mg Cu Cu Cu Cu", "substrate_atoms": 66, "positions_from_the_learned_potential_A": [[0.93, 9.19, 6.89], [6.29, 4.27, 6.9], [7.04, 6.81, 7.2], [0.19, 1.9, 7.2], [2.65, 2.72, 7.85], [4.59, 7.64, 7.85], [3.29, 0.07, 8.14], [3.94, 4.99, 8.13], [7.13, 8.18, 9.23], [0.1, 3.28, 9.23], [6.07, 5.74, 9.26], [1.17, 0.83, 9.27], [1.47, 5.64, 8.9], [5.76, 0.72, 8.91], [3.76, 6.35, 10.25], [3.48, 1.44, 10.25], [4.86, 3.68, 10.31], [2.38, 8.59, 10.31], [7.17, 9.6, 11.27], [0.07, 4.7, 11.27], [6.09, 7.15, 11.48], [1.15, 2.24, 11.48], [4.74, 0.23, 12.25], [2.5, 5.14, 12.25], [3.65, 7.62, 12.46], [3.59, 2.71, 12.46], [6.07, 3.63, 13.39], [1.17, 8.54, 13.39], [7.06, 1.01, 13.46], [0.18, 5.92, 13.46], [3.62, 9.01, 14.56], [3.62, 4.09, 14.56], [2.44, 6.55, 14.56], [4.79, 1.64, 14.56], [5.05, 6.55, 14.56], [2.18, 1.64, 14.56], [0.18, 7.18, 15.66], [7.06, 2.26, 15.66], [1.17, 4.56, 15.72], [6.07, 9.47, 15.72], [3.59, 0.57, 16.65], [3.65, 5.48, 16.65], [2.5, 7.96, 16.87], [4.74, 3.04, 16.87], [1.14, 1.07, 17.62], [6.1, 5.94, 17.63], [0.01, 8.46, 17.84], [7.2, 3.52, 17.9], [2.49, 4.37, 18.75], [4.73, 9.31, 18.78], [3.45, 1.81, 18.88], [3.75, 6.69, 18.91], [0.07, 0.05, 19.89], [0.21, 4.99, 19.93], [6.01, 7.33, 19.87], [1.17, 2.45, 19.95], [1.39, 7.54, 19.89], [5.79, 2.37, 20.04], [3.6, 7.99, 21.13], [3.38, 3.16, 21.16], [5.1, 5.13, 21.03], [2.69, 0.62, 21.22], [0.12, 1.41, 22.01], [0.08, 6.5, 21.98], [5.86, 9.0, 21.94], [1.0, 3.93, 22.4], [3.95, 8.96, 33.43], [1.92, 1.6, 33.43], [6.56, 2.83, 33.31], [6.56, 0.37, 33.31], [4.64, 1.6, 32.47], [1.23, 8.96, 32.46], [0.2, 1.6, 31.06], [5.68, 8.96, 31.06], [2.94, 0.37, 31.14], [2.94, 2.82, 31.14], [1.13, 8.97, 29.98], [4.75, 1.6, 29.98], [3.84, 8.97, 28.76], [2.04, 1.6, 28.76], [6.56, 2.83, 28.76], [6.56, 0.37, 28.76], [4.75, 1.61, 27.56], [1.13, 8.97, 27.56], [0.21, 1.6, 26.41], [5.68, 8.96, 26.41], [2.95, 0.38, 26.4], [2.93, 2.84, 26.36], [1.22, 8.97, 25.14], [4.68, 1.62, 25.13], [3.8, 9.0, 24.05], [2.02, 1.57, 24.06], [6.54, 2.79, 24.06], [6.58, 0.38, 24.15], [4.78, 1.65, 22.68], [1.22, 8.83, 22.64], [3.95, 4.05, 33.43], [1.92, 6.51, 33.43], [6.56, 7.74, 33.31], [6.56, 5.28, 33.31], [4.64, 6.51, 32.47], [1.23, 4.05, 32.46], [0.2, 6.51, 31.06], [5.68, 4.05, 31.06], [2.94, 5.28, 31.14], [2.94, 7.74, 31.14], [1.13, 4.05, 29.98], [4.75, 6.51, 29.98], [3.84, 4.05, 28.76], [2.04, 6.51, 28.76], [6.56, 7.74, 28.76], [6.56, 5.28, 28.76], [4.73, 6.49, 27.61], [1.12, 4.06, 27.54], [0.23, 6.49, 26.39], [5.64, 4.05, 26.36], [2.93, 5.29, 26.35], [2.95, 7.74, 26.41], [1.17, 4.07, 25.1], [4.75, 6.51, 25.25], [3.94, 4.08, 23.85], [2.03, 6.55, 23.97], [6.64, 7.7, 24.12], [6.48, 5.26, 24.02], [4.65, 6.7, 22.92], [2.58, 5.69, 21.34]], "relaxed_positions_A": [[0.93, 9.19, 6.89], [6.29, 4.27, 6.9], [7.04, 6.81, 7.2], [0.19, 1.9, 7.2], [2.65, 2.72, 7.85], [4.59, 7.64, 7.85], [3.29, 0.07, 8.14], [3.94, 4.99, 8.13], [7.13, 8.18, 9.23], [0.1, 3.28, 9.23], [6.07, 5.74, 9.26], [1.17, 0.83, 9.27], [1.47, 5.64, 8.9], [5.76, 0.72, 8.91], [3.76, 6.35, 10.25], [3.48, 1.44, 10.25], [4.86, 3.68, 10.31], [2.38, 8.59, 10.31], [7.17, 9.6, 11.27], [0.07, 4.7, 11.27], [6.09, 7.15, 11.48], [1.15, 2.24, 11.48], [4.74, 0.23, 12.25], [2.5, 5.14, 12.25], [3.65, 7.62, 12.46], [3.59, 2.71, 12.46], [6.07, 3.63, 13.39], [1.17, 8.54, 13.39], [7.06, 1.01, 13.46], [0.18, 5.92, 13.46], [3.62, 9.01, 14.56], [3.62, 4.09, 14.56], [2.44, 6.55, 14.56], [4.79, 1.64, 14.56], [5.05, 6.55, 14.56], [2.18, 1.64, 14.56], [0.18, 7.18, 15.66], [7.06, 2.26, 15.66], [1.17, 4.56, 15.72], [6.07, 9.47, 15.72], [3.59, 0.57, 16.65], [3.65, 5.48, 16.65], [2.5, 7.96, 16.87], [4.74, 3.04, 16.87], [1.15, 1.08, 17.62], [6.1, 5.96, 17.61], [0.03, 8.47, 17.82], [7.19, 3.53, 17.89], [2.48, 4.38, 18.73], [4.74, 9.33, 18.76], [3.44, 1.83, 18.86], [3.77, 6.7, 18.89], [0.03, 0.07, 19.87], [0.2, 4.96, 19.92], [6.01, 7.35, 19.84], [1.17, 2.45, 19.94], [1.39, 7.52, 19.87], [5.77, 2.4, 20.02], [3.6, 7.96, 21.12], [3.38, 3.13, 21.17], [5.08, 5.14, 21.0], [2.68, 0.61, 21.2], [0.09, 1.41, 22.0], [0.07, 6.47, 21.98], [5.89, 8.94, 21.95], [1.02, 3.91, 22.45], [3.96, 8.96, 33.5], [1.92, 1.6, 33.5], [6.57, 2.83, 33.38], [6.57, 0.37, 33.38], [4.65, 1.6, 32.54], [1.24, 8.96, 32.53], [0.21, 1.6, 31.14], [5.69, 8.96, 31.14], [2.95, 0.37, 31.21], [2.95, 2.82, 31.21], [1.14, 8.97, 30.05], [4.76, 1.6, 30.05], [3.85, 8.96, 28.83], [2.05, 1.6, 28.83], [6.57, 2.83, 28.83], [6.57, 0.37, 28.83], [4.76, 1.61, 27.62], [1.15, 8.98, 27.64], [0.24, 1.6, 26.44], [5.68, 8.96, 26.45], [2.97, 0.38, 26.43], [2.94, 2.84, 26.39], [1.22, 8.96, 25.2], [4.7, 1.62, 25.17], [3.84, 8.99, 24.07], [2.04, 1.56, 24.05], [6.55, 2.78, 24.07], [6.59, 0.36, 24.16], [4.78, 1.62, 22.7], [1.23, 8.85, 22.68], [3.96, 4.05, 33.5], [1.92, 6.51, 33.5], [6.57, 7.74, 33.38], [6.57, 5.28, 33.38], [4.65, 6.51, 32.54], [1.24, 4.05, 32.53], [0.21, 6.51, 31.14], [5.69, 4.05, 31.14], [2.95, 5.28, 31.21], [2.95, 7.74, 31.21], [1.14, 4.05, 30.05], [4.76, 6.51, 30.05], [3.85, 4.05, 28.83], [2.05, 6.51, 28.83], [6.57, 7.74, 28.83], [6.57, 5.28, 28.83], [4.75, 6.49, 27.67], [1.13, 4.05, 27.61], [0.25, 6.48, 26.43], [5.64, 4.04, 26.4], [2.94, 5.28, 26.39], [2.96, 7.73, 26.44], [1.17, 4.07, 25.16], [4.76, 6.5, 25.29], [3.94, 4.06, 23.87], [2.03, 6.55, 23.98], [6.66, 7.68, 24.16], [6.49, 5.26, 24.05], [4.66, 6.68, 22.94], [2.57, 5.67, 21.35]], "largest_force_eV_per_A": 0.019}, "notes_on_the_results": {"warnings": ["The joined cell has rearranged, moving an atom of Cu in MgCu₂ by 2.6 Å, and another search could end elsewhere.", "The crystals have begun to react or mix, and the values include that. These atoms have lost at least half of their shortest bonds to their own crystal, and are bonded to the other: 1 Cu of MgCu₂ (from Cu to Cu)."]}, "run_times": ["structure search with the learned potential PET-MAD and D3 (126 atoms): 266 s on 16 vCPUs (Intel Xeon).", "r²SCAN+rVV10 relaxation of a slab in our DFT code, 7 runs (60 to 126 atoms): 44 to 281 s each on 16 vCPUs (AMD EPYC, Intel Xeon).", "r²SCAN+rVV10 single point of a slab in our DFT code, 3 runs (126 atoms): 255 to 559 s each on 60 vCPUs (AMD EPYC, Intel Xeon).", "r²SCAN+rVV10 single point of a slab in our DFT code, 4 runs (60 to 66 atoms): 142 to 171 s each on 16 vCPUs (AMD EPYC, Intel Xeon)."]}